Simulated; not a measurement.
{"conductor": "MoSi2 (C11b)", "boundary": "(116)[1-10] symmetric tilt boundary", "disorientation_deg": 60, "series": ["The resistance of grain boundaries in MoSi2 (C11b): symmetric tilt about [1-10]", "The resistance of the (116)[1-10] symmetric tilt boundary in C11b conductors"], "method": "Landauer transmission at zero bias between two semi-infinite perfect crystals, from plane-wave PAW DFT in our DFT code, in r²SCAN, PBEsol and LAK (the meta-GGA of Lebeda, Aschebrock and Kümmel), all on one structure. The junction's potential comes from a slab of 183 atoms, with about 25 Å or more of each crystal, k-points that span 38 Å or more, a Gaussian smearing of 0.1 eV and no search for lower electronic states. The program then solved that slab again with Fermi–Dirac occupations at 300 K, on k-points that it chose for an error of 1% in the resistance (182 inequivalent ones in r²SCAN, where the table of runs counts the first run's). Each crystal's potential comes from a bulk run of its own. The plane waves fade out smoothly around 450 eV in r²SCAN, 300 eV in PBEsol and 570 eV in LAK. The conductance per area, G, is averaged over the electrons' energies at 300 K, with the atoms at rest, and is summed over 716 inequivalent k-points in r²SCAN, which the program refined. With G₁ and G₂ the perfect crystals' ballistic conductances, the specific resistance is 1/G − (1/G₁ + 1/G₂)/2, a formula that takes the arriving electrons' directions to be randomised. 1 fΩ m² is 10⁻¹⁵ Ω m².", "structure_found_by": "The clean boundary is flat, ordered and at 0 K. 697 trials on interatomic potentials, ranked by the learned potential PET-MAD, proposed its forms, at the crystal's own composition. r²SCAN relaxed the best in a periodic bicrystal, whose boundaries are about 13 Å apart, and this is the lowest that ended soundly, or the simplest that ties with it. It was then set between two perfect crystals at r²SCAN's lattice, which were held at the offset of that bicrystal's grains, and r²SCAN relaxed the 19 Å between them again, in a slab with about 7 Å or more of each.", "tests": "On 15 ordered grain boundaries in 11 conductors, 25 Å of each crystal in the slab changed the resistance by at most 0.5%. Relaxing a region about 10 Å thicker around each of those boundaries changed its resistance by at most 2%. As a second code, SIESTA with TBtrans repeated 200 of our smaller ordered boundaries in PBEsol, on the same structures and by the same formula. Of those, 95 had a guest, and 183 were drawn at random. It gave no result on 2 more. Our DFT code's whole resistance differed from SIESTA's by a median 1.3%, and by at most 20%.", "lab_check": "We found no usable measurement of the resistance of a boundary or fault in such a compound. On elemental metals' clean boundaries this method missed its lab check, as in earlier studies, since real polycrystals resisted up to several times as much.", "doubts": ["Some of these results are doubtful; see the notes after them."], "results": {"r²SCAN": {"specific_resistance_fOhm_m2": 3.96, "conductance_per_fOhm_m2": 0.08827, "perfect_crystal's_ballistic_conductance_per_fOhm_m2": 0.136, "percent_of_channels_reflected": 35.0, "program's_estimate_of_the_k_sum's_error_in_the_conductance_percent": 0.5}, "PBEsol": {"specific_resistance_fOhm_m2": 4.14, "conductance_per_fOhm_m2": 0.09407, "perfect_crystal's_ballistic_conductance_per_fOhm_m2": 0.154, "percent_of_channels_reflected": 39.0, "program's_estimate_of_the_k_sum's_error_in_the_conductance_percent": 0.4}, "LAK": {"specific_resistance_fOhm_m2": 3.93, "conductance_per_fOhm_m2": 0.08085, "perfect_crystal's_ballistic_conductance_per_fOhm_m2": 0.118, "percent_of_channels_reflected": 31.8, "program's_estimate_of_the_k_sum's_error_in_the_conductance_percent": 0.5}}, "range_across_methods_as_percent_of_their_mean": 5.3, "resistivity_that_one_such_boundary_across_a_line_every_10_nm_would_add_uOhm_cm": {"r²SCAN": 39.6, "PBEsol": 41.4, "LAK": 39.3}, "copper_calculated_likewise": {"boundary": "Σ5 (210)[001] symmetric tilt boundary", "specific_resistance_fOhm_m2": {"r²SCAN": 0.142, "PBEsol": 0.14, "LAK": 0.146}, "this_boundary's_over_that": {"r²SCAN": 28, "PBEsol": 30, "LAK": 27}}, "the_boundary": {"about": "In r²SCAN, for the clean boundary in the periodic bicrystal. A bond joins unlike atoms within 3.28 Å. An atom is disturbed if its neighbours lie, as a root mean square, over a tenth of the shortest bond from their places in either grain.", "lattice_constants_A": [3.202, 3.202, 7.818], "energy_J_m2": 1.247, "excess_volume_A3_per_A2": 0.15, "repeat's_area_A2": 35.5, "the_boundary's_plane_is": "a mirror", "disturbed_atoms_per_nm2": 25.4, "net_bonds_missing_per_nm2": 11.3, "shortest_distances_A": {"bicrystal": {"Mo–Mo": 2.7, "Mo–Si": 2.5, "Si–Si": 2.46}, "bulk": {"Mo–Mo": 3.2, "Mo–Si": 2.6, "Si–Si": 2.58}}}, "its_electrons": {"method": "r²SCAN", "percent_reflected_at_0.15_eV_below_the_Fermi_level_at_it_and_0.15_eV_above": [22, 35, 43], "least_and_most_Bader_charge_e": {"between_the_crystals": {"Si": [-0.2, -0.01], "Mo": [0.09, 0.22]}, "in_the_lower_crystal": {"Mo": 0.16, "Si": -0.08}}}, "structure": {"repeat_in_the_plane_A": [[4.528, 0.0, 0.0], [0.0, 7.8366, 0.0]], "lower_crystal": {"fills_the_heights_below_A": 2.899, "vectors_A": [[-4.528, 0.0, 0.0], [0.0, -7.8366, 0.0], [2.264, 1.9622, 1.1293]], "atoms_A": [["Mo", 3.396, 6.855, 5.723], ["Si", 3.396, 5.548, 7.995], ["Si", 3.396, 4.263, 10.227]]}, "atoms_between_A": [["Si", 3.396, 0.321, 3.447], ["Mo", 3.396, 2.929, 3.469], ["Si", 3.396, 5.529, 3.471], ["Si", 1.132, 2.28, 4.575], ["Mo", 1.132, 4.89, 4.602], ["Si", 1.132, 7.492, 4.601], ["Si", 3.396, 4.246, 5.711], ["Mo", 3.396, 6.847, 5.733], ["Si", 3.396, 1.625, 5.736], ["Mo", 1.132, 0.968, 6.843], ["Si", 1.132, 6.201, 6.842], ["Si", 1.132, 3.578, 6.867], ["Si", 3.396, 0.327, 7.96], ["Mo", 3.396, 2.952, 7.978], ["Si", 3.396, 5.533, 8.009], ["Si", 1.132, 2.278, 9.077], ["Si", 1.132, 7.509, 9.101], ["Mo", 1.132, 4.898, 9.162], ["Si", 3.396, 1.626, 10.241], ["Si", 3.396, 4.252, 10.268], ["Mo", 3.396, 6.829, 10.298], ["Mo", 1.132, 0.985, 11.227], ["Si", 1.132, 3.482, 11.338], ["Si", 1.132, 6.281, 11.344], ["Si", 3.396, 5.546, 12.575], ["Si", 3.396, 0.345, 12.575], ["Mo", 3.396, 2.968, 12.575], ["Si", 1.132, 6.281, 13.805], ["Si", 1.132, 3.482, 13.811], ["Mo", 1.132, 0.985, 13.922], ["Mo", 3.396, 6.829, 14.851], ["Si", 3.396, 4.252, 14.881], ["Si", 3.396, 1.626, 14.909], ["Mo", 1.132, 4.898, 15.987], ["Si", 1.132, 7.509, 16.048], ["Si", 1.132, 2.278, 16.072], ["Si", 3.396, 5.533, 17.141], ["Mo", 3.396, 2.952, 17.172], ["Si", 3.396, 0.327, 17.19], ["Si", 1.132, 3.578, 18.282], ["Si", 1.132, 6.201, 18.308], ["Mo", 1.132, 0.968, 18.306], ["Si", 3.396, 1.625, 19.413], ["Mo", 3.396, 6.847, 19.416], ["Si", 3.396, 4.246, 19.438], ["Si", 1.132, 7.492, 20.549], ["Mo", 1.132, 4.89, 20.547], ["Si", 1.132, 2.28, 20.574], ["Si", 3.396, 5.529, 21.678], ["Mo", 3.396, 2.929, 21.68], ["Si", 3.396, 0.321, 21.703]], "upper_crystal": {"fills_the_heights_above_A": 22.25, "vectors_A": [[4.528, 0.0, 0.0], [0.0, 7.8366, 0.0], [-2.264, -1.9622, 1.1293]], "atoms_A": [["Mo", 1.132, 0.981, 18.297], ["Si", 1.132, 2.289, 20.569], ["Si", 1.132, 3.573, 22.801]]}}, "notes_on_the_results": {"doubts": ["In r²SCAN, PBEsol and LAK: a crystal has few channels. ", "In the transmission's longer slab r²SCAN leaves a force of 0.18 eV/Å on a relaxed atom."]}, "run_times": ["r²SCAN relaxation between two leads, in our DFT code (87 atoms): 10 s on one H200.", "r²SCAN transmission in our DFT code (183 atoms): 560 s on one H100.", "PBEsol transmission in our DFT code (183 atoms): 327 s on one H100.", "LAK transmission in our DFT code (183 atoms): 1,228 s on one H200."]}